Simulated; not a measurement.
{"formula": "Y2RuAuAl4", "space_group": "Amm2", "property": "plasma frequency and Fermi velocity", "method": {"name": "r²SCAN", "program": "The DFT code and BoltzTraP2 26.3.1", "known_error": "In our tests on 28 metals, its plasma frequencies missed the measured ones by 13% in the median and were mostly too high, most of all in the magnets Fe and FeSn, at 1.7 and 2.6 times the measured."}, "notes": ["BoltzTraP2 interpolated the bands from 228 irreducible k-points. The sums over the Fermi surface are at 300 K, without spin–orbit coupling. The plasma frequency is Drude's, unscreened. All electrons are taken to have one mean free path λ, which isn't calculated. Correlations that make electrons heavier are left out."], "values": {"plasma_frequency_eV": 3.6, "rms_fermi_velocity_1e5_m_per_s": 4.21, "resistivity_times_mean_free_path_1e-16_ohm_m2": 17.5, "lowest_plasma_frequency_eV": 2.62, "highest_plasma_frequency_eV": 4.61, "resistivity_times_mean_free_path_along_best_axis_1e-16_ohm_m2": 11.2, "resistivity_times_mean_free_path_along_worst_axis_1e-16_ohm_m2": 33.3}, "structure": {"cell": {"a": 7.098, "b": 4.21, "c": 10.355}, "sites": [["Y", "2a", 0, 0, 0], ["Y", "2b", 0.5, 0, 0.1343], ["Ru", "2a", 0, 0, 0.2775], ["Au", "2b", 0.5, 0, 0.8505], ["Al", "4c", 0.1885, 0, 0.7156], ["Al", "4c", 0.299, 0, 0.4151]], "relaxed_in": "r²SCAN", "starting_structure": "a calculated one from the Open Quantum Materials Database"}, "ground_state": {"method": "r²SCAN", "program": "dft", "energy_above_hull_meV_per_atom": 83, "magnetic_order": "none"}, "notes_on_the_results": {"notes": ["The plasma frequency is 4.61 eV along b, 3.28 along c and 2.62 along a, with a root mean square of 3.60. On their own k-mesh, these sums have 0.54 states per eV and atom at the Fermi level.", "The resistivity times λ is 11.2 × 10⁻¹⁶ Ω m² along b, 19.3 along c and 33.3 along a, with a harmonic mean of 17.5."]}, "run_times": {"this_property": ["r²SCAN single point with band energies (8 atoms, 288 k-points, bands at 102 k-points): 19 s on 4 vCPUs (AMD EPYC).", "r²SCAN single point with band energies, 2 runs (8 atoms, 288 k-points): 10 s (bands at 228 k-points) and 11 s (bands at 320 k-points) on 16 vCPUs.", "BoltzTraP2, band interpolation and Boltzmann transport, 2 runs (8 atoms, 5 bands): 6 s (102 irreducible k-points) and 6 s (228 irreducible k-points) on 4 vCPUs (AMD EPYC).", "Together these used 7.7 vCPU-minutes."]}}